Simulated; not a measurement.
{"formula": "Rb3PaTe4", "space_group": "Cmmm", "property": "spin–orbit splittings at the band edges", "method": {"name": "r²SCAN with spin–orbit coupling", "program": "dft", "known_error": "In our tests on 11 semiconductors with no atom heavier than tellurium, r²SCAN's split-off energies were typically 5% under the measured ones (in Carrier and Wei, arXiv:cond-mat/0403409), while its gaps are usually too narrow, and its spin splittings have had only one test against measurement (Sakano et al., arXiv:1205.3005)."}, "notes": ["The bands, and so the gap, were made self-consistent with spin–orbit coupling, with no atom moved.", "The crystal has an inversion, which with time reversal keeps every level twofold, so no band's spins are split.", "Coordinates of k are in the reciprocal axes of the conventional cell.", "The remaining notes are on the crystal's structure and ground state.", "Few compounds of Pa have been made, so a missing competing phase is likelier than usual.", "Without spin–orbit coupling, a narrow gap in r²SCAN+rVV10 of a compound of Sb, Te, Hg or Tl can be too wide as well as too narrow.", "With spin–orbit coupling a gap in r²SCAN+rVV10 is usually too narrow, so it needn't be nearer the real one than the gap without."], "caution": "Some of these results are doubtful; see the notes after them.", "structure": {"cell": {"a": 10.26, "b": 13.972, "c": 4.68}, "sites": [["Rb", "2a", 0, 0, 0], ["Rb", "4f", 0.25, 0.25, 0.5], ["Pa", "2b", 0.5, 0, 0], ["Te", "4h", 0.3011, 0, 0.5], ["Te", "4i", 0, 0.2908, 0]], "relaxed_in": "r²SCAN+rVV10", "starting_structure": "a calculated one from the Alexandria database"}, "values": {"r²SCAN_gap_without_the_coupling_eV": 0.83, "r²SCAN_gap_with_the_coupling_eV": 0.57, "valence_top_at": "zone-boundary point k = (0, 1, 0)", "conduction_bottom_at": "near k = (0.5, 0.17, 0.5)", "valence_spin_splitting_meV": 0, "valence_spin_splitting_coefficient_α_eV_Å": 0, "conduction_spin_splitting_meV": 0, "conduction_spin_splitting_coefficient_α_eV_Å": 0}, "ground_state": {"method": "r²SCAN+rVV10", "program": "dft", "energy_above_hull_meV_per_atom": 15, "magnetic_order": "none"}, "notes_on_the_results": {"notes": ["In so narrow a gap the coupling may have inverted the bands, which this calculation doesn't check.", "Without the coupling, the conduction edge at the zone-boundary point k = (0.5, 0.5, 0.5) has three levels within 213 meV. With it, the second pair of levels there lies 394 meV higher than the first, and the third 621 meV higher. The closest fit to one threefold level has a split-off energy of 482 meV. That doesn't count as a value, since they may be unrelated f levels of Pa.", "Without the coupling, the valence edge isn't a threefold level that lies clear of the other bands, so it gets no split-off energy."]}, "run_times": {"this_property": ["r²SCAN single point, 2 runs (8 atoms): 11 s (32 k-points) and 15 s (120 k-points) on 4 vCPUs (Intel Xeon).", "r²SCAN single point with band energies (8 atoms, 72 k-points, bands at 82 k-points): 9 s on 16 vCPUs (Intel Xeon).", "r²SCAN single point with band energies (8 atoms, 72 k-points, bands at 9 k-points): 21 s on 4 vCPUs (Intel Xeon).", "r²SCAN+SOC single point with band energies (8 atoms, 54 k-points, with a search for the band edges over many further k-points): 26 s on 16 vCPUs (Intel Xeon).", "Together these used 12 vCPU-minutes."]}}